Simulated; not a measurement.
{"material": "amorphous As₁₃Se₇₂Te₁₅", "family": "selector and phase-change alloys", "design": {"base": "Se", "second": "As", "second_percent": 13, "third": "Te", "third_percent": 15, "fourth": null, "fourth_percent": 0}, "nominal_atomic_percent": {"As": 13.0, "Se": 72.0, "Te": 15.0}, "method": "One cell of this glass, which learned potentials quenched from the melt and DFT then relaxed. One cell's values scatter about the glass's. The melts were cooled under a load, which was chosen to bring six trial glasses near their measured densities. So fast a quench leaves more disorder than a real glass has, and the composition may really crystallise or unmix. VASP then calculated the cells in r²SCAN+rVV10 at one k-point, without spin. A cell counts as relaxed if no force is over 0.15 eV/Å. A learned potential proposes how the ions follow a strain or a field, and directions in which it slides are pinned. That can leave one cell's modulus a fifth too high. The moduli are Voigt's averages, an upper bound. Neighbours are counted within 0.4 Å of the sum of their covalent radii but not across four-membered rings, and their means are over the atoms. The mean bond length averages each kind of bond's median. The formation energy is from the elements' crystals and molecules, whose runs had their own cutoff and k-meshes, with no correction. The electrons' responses are plain r²SCAN's. The spectrum is of independent electrons on a finer mesh, with the empty bands raised by HSE06's shift. Tauc's line is fitted where α is 100,000 to 400,000 per cm. The index is at 1550 nm, from that spectrum alone. The index leaves out the defects' absorption, below the Tauc gap or under 0.25 eV in r²SCAN. A nearly gapless cell's index can be a fifth from the others'.", "check_against_measurements": {"summary": "Against measurements on chalcogenide films and glasses, this method's mean error, and its root-mean-square error in a change, were: density 3% low and 4% (32 cases, and 1 with no value); Young's modulus 14% low and 20% (32 cases); index 7% high and 11% (18 cases); dielectric constant κ 4% high and 24% (8 cases, and 2 with no value); Tauc gap 22% low and 29% (27 cases). Over amorphous materials of all sorts, they were 1% high and 2% for 50 bond lengths, and 1% high and 13% for 53 coordination numbers. Between like materials the Tauc gap did no better than predicting no change. There were too few cases to judge dielectric constant κ. No formation energy or thermal conductivity was compared.", "properties": {"density": {"bar": "met", "least_change_taken_as_resolved": "10%"}, "Young's modulus": {"bar": "missed, with an error in a change of 20%, against a bar of 13% and 44% for predicting no change", "least_change_taken_as_resolved": "22%"}, "refractive index": {"bar": "missed, with an error in a change of 11%, against a bar of 3.5% and 22% for predicting no change", "least_change_taken_as_resolved": "13%"}, "mean bond length": {"bar": "missed, with an error in a change of 2.7% among films, against a bar of 2% and 22% for predicting no change", "least_change_taken_as_resolved": "4%"}, "mean coordination number": {"bar": "missed, with an error in a change of 13% (15% among films), against a bar of 10% and 69% for predicting no change", "least_change_taken_as_resolved": "17%"}}, "failed": {"Tauc gap, between like materials": "an error in a change of 29%, against a bar of 9% and 24% for predicting no change"}}, "atoms_in_the_cell": {"As": 14, "Se": 74, "Te": 15}, "density_g_per_cm3": 4.625, "youngs_modulus_gpa": 12.591, "mean_coordination": 2.136, "mean_bond_length_angstrom": 2.464, "formation_energy_ev_per_atom": 0.064, "bulk_modulus_gpa": 11.622, "shear_modulus_gpa": 4.771, "failures": [], "structure_from_the_learned_potential": {"cubic_cell_side_angstrom": 14.732, "positions_angstrom": {"As": [[6.738, 0.961, 14.19], [7.508, 7.942, 9.749], [0.556, 9.518, 13.968], [4.585, 1.804, 9.791], [1.749, 7.429, 8.727], [3.833, 10.492, 14.715], [8.798, 13.236, 1.728], [10.956, 4.182, 12.563], [8.823, 8.722, 5.545], [5.368, 11.112, 10.426], [10.9, 0.701, 11.642], [5.099, 2.15, 2.907], [3.932, 2.414, 13.188], [2.521, 14.008, 9.012]], "Se": [[8.057, 3.647, 14.568], [14.151, 10.033, 10.295], [7.402, 6.204, 8.083], [4.757, 13.574, 1.501], [2.485, 1.661, 8.58], [8.842, 4.612, 5.601], [0.86, 4.344, 6.772], [1.584, 10.582, 4.972], [5.6, 13.489, 14.067], [3.015, 5.053, 6.267], [8.693, 11.878, 12.98], [6.723, 13.487, 2.941], [3.622, 14.069, 11.191], [13.486, 1.477, 6.064], [3.551, 5.898, 8.547], [1.491, 14.63, 1.46], [4.88, 13.642, 8.271], [4.922, 12.802, 6.067], [13.169, 8.593, 4.489], [4.198, 3.735, 11.197], [14.105, 7.93, 11.345], [8.963, 0.317, 0.161], [5.037, 9.999, 2.053], [11.838, 1.533, 9.555], [11.821, 4.652, 10.327], [6.935, 1.664, 6.823], [6.107, 9.44, 12.123], [12.068, 2.137, 13.177], [5.463, 7.488, 10.975], [8.279, 11.215, 0.458], [1.364, 6.696, 10.989], [1.263, 10.712, 7.265], [2.364, 12.21, 12.001], [10.813, 8.105, 8.543], [9.808, 7.576, 3.613], [10.948, 0.939, 3.097], [5.111, 4.508, 3.501], [2.768, 4.94, 3.499], [11.671, 6.811, 4.808], [7.023, 6.947, 1.134], [1.48, 2.405, 13.139], [10.673, 14.141, 7.576], [14.669, 6.433, 7.434], [3.53, 8.297, 13.744], [11.188, 6.236, 0.754], [8.605, 6.408, 11.342], [7.009, 0.653, 11.785], [9.278, 13.234, 5.911], [14.182, 13.342, 3.741], [12.564, 5.649, 13.676], [8.124, 4.085, 3.352], [14.169, 1.704, 9.927], [0.127, 3.551, 0.964], [5.598, 9.79, 8.447], [3.146, 13.953, 4.982], [1.536, 7.463, 14.711], [5.1, 7.683, 2.267], [7.729, 10.416, 4.328], [7.481, 1.839, 3.42], [12.255, 3.396, 6.282], [10.452, 12.52, 9.305], [12.973, 12.33, 5.496], [8.134, 12.587, 9.545], [0.16, 7.84, 3.016], [0.025, 14.368, 10.752], [13.07, 9.165, 0.169], [13.5, 4.214, 2.869], [6.108, 3.1, 8.462], [4.07, 4.295, 14.709], [12.45, 12.314, 12.907], [10.653, 10.794, 12.388], [3.021, 10.643, 10.338], [12.098, 12.955, 0.348], [1.626, 10.942, 0.892]], "Te": [[2.212, 8.108, 4.499], [13.346, 1.115, 3.44], [7.538, 11.317, 7.275], [0.707, 0.041, 13.578], [6.549, 7.446, 6.037], [3.853, 1.643, 5.196], [11.138, 3.948, 1.991], [13.12, 11.044, 1.854], [6.385, 5.306, 13.878], [8.836, 2.151, 10.862], [10.727, 11.449, 4.592], [13.614, 9.595, 7.807], [1.844, 2.327, 2.456], [9.579, 2.46, 6.672], [11.051, 7.142, 10.775]]}}, "structure_relaxed_by_dft": {"cubic_cell_side_angstrom": 14.678, "positions_angstrom": {"As": [[6.717, 0.971, 14.16], [7.479, 7.911, 9.741], [0.708, 9.404, 13.835], [4.58, 1.889, 9.78], [1.884, 7.464, 8.802], [3.841, 10.449, 0.058], [8.723, 13.176, 1.816], [10.977, 4.232, 12.45], [8.582, 8.58, 5.429], [5.375, 11.004, 10.521], [10.921, 0.684, 11.554], [5.216, 2.094, 2.866], [3.857, 2.399, 13.171], [2.447, 13.985, 8.917]], "Se": [[8.061, 3.655, 14.398], [14.252, 10.038, 10.39], [7.444, 6.236, 8.006], [4.633, 13.563, 1.486], [2.485, 1.722, 8.551], [8.735, 4.671, 5.561], [0.918, 4.562, 6.68], [1.546, 10.636, 4.907], [5.493, 13.472, 14.013], [3.115, 5.232, 6.226], [8.542, 11.805, 13.04], [6.633, 13.557, 2.969], [3.49, 14.014, 11.135], [13.513, 1.426, 6.141], [3.618, 5.838, 8.516], [1.327, 14.492, 1.405], [4.802, 13.416, 8.427], [5.126, 12.813, 6.136], [13.089, 8.338, 4.646], [4.262, 3.799, 11.23], [14.125, 7.838, 11.286], [8.952, 0.234, 0.156], [5.0, 9.968, 2.15], [11.682, 1.539, 9.419], [12.114, 4.84, 10.383], [6.197, 1.512, 6.595], [6.176, 9.307, 12.194], [12.106, 2.178, 13.03], [5.454, 7.424, 10.992], [8.13, 11.151, 0.56], [1.435, 6.578, 10.984], [1.438, 10.757, 7.221], [2.301, 12.158, 12.012], [10.844, 8.212, 8.453], [9.671, 7.617, 3.473], [11.059, 0.923, 2.94], [5.201, 4.396, 3.584], [2.883, 4.811, 3.37], [11.451, 6.69, 4.723], [6.9, 6.836, 1.255], [1.412, 2.393, 12.972], [10.48, 14.161, 7.425], [0.05, 6.636, 7.374], [3.616, 8.21, 13.749], [10.964, 6.196, 0.827], [8.702, 6.202, 11.122], [6.977, 0.581, 11.752], [9.155, 13.2, 5.735], [14.081, 13.185, 3.8], [12.396, 5.77, 13.698], [8.243, 4.115, 3.26], [14.054, 1.573, 9.626], [0.127, 3.637, 1.066], [5.581, 9.699, 8.506], [3.142, 13.956, 5.126], [1.629, 7.354, 0.016], [4.966, 7.648, 2.328], [7.652, 10.433, 4.295], [7.593, 1.864, 3.316], [12.408, 3.443, 6.371], [10.356, 12.478, 9.099], [12.873, 12.236, 5.601], [8.064, 12.6, 9.492], [0.084, 7.701, 3.01], [14.532, 14.221, 10.576], [13.069, 9.135, 14.555], [13.413, 4.27, 2.868], [5.903, 3.167, 8.2], [4.048, 4.248, 0.043], [12.305, 12.308, 12.954], [10.548, 10.732, 12.554], [3.037, 10.499, 10.456], [12.184, 12.898, 0.496], [1.595, 10.828, 0.91]], "Te": [[2.14, 8.166, 4.381], [13.443, 1.042, 3.506], [7.409, 11.298, 7.268], [0.676, 0.028, 13.479], [6.316, 7.29, 5.953], [3.964, 1.681, 5.285], [11.126, 3.767, 1.868], [12.94, 10.72, 1.803], [6.337, 5.296, 13.819], [8.792, 2.067, 10.801], [10.642, 11.301, 4.664], [13.66, 9.938, 7.913], [2.022, 2.224, 2.149], [9.899, 2.818, 6.742], [11.052, 7.242, 10.655]]}}, "run_times": ["melt and quench on a learned NEP in LAMMPS, and an anneal on PET-MAD-S 1.6, 6 runs (97 to 103 atoms): 1,239 to 1,748 s each on 4 vCPUs (AMD EPYC).", "r²SCAN+rVV10 relaxation in VASP, 6 runs (97 to 103 atoms): 1,026 to 2,486 s each on 16 vCPUs (AMD EPYC).", "r²SCAN response to a field in VASP, with no result: 156 s on 16 vCPUs (AMD EPYC).", "r²SCAN+rVV10 elastic constants in VASP, 6 runs (97 to 103 atoms): 1,016 to 1,863 s each on 16 vCPUs (AMD EPYC).", "HSE06 levels in VASP, 4 runs (97 to 103 atoms): 178 to 359 s each on 16 vCPUs (AMD EPYC, Intel Xeon).", "r²SCAN optical spectrum in VASP, 4 runs (97 to 103 atoms): 490 to 1,091 s each on 16 vCPUs (AMD EPYC, Intel Xeon).", "r²SCAN response to a field in VASP, 3 runs (97 to 103 atoms): 1,785 to 4,338 s each on 16 vCPUs (AMD EPYC, Intel Xeon).", "r²SCAN+rVV10 force constants in VASP, 3 runs (97 to 103 atoms): 822 to 1,032 s each on 16 vCPUs (AMD EPYC, Intel Xeon)."]}